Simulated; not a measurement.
{"formula": "NaMgGa(SO4)3", "space_group": "R3c", "property": "electric field gradients and quadrupole couplings", "method": {"name": "r²SCAN", "program": "dft", "known_error": "In our tests on 74 crystals, 83 quadrupole couplings of various elements lay typically 10% from the measured ones, and within 25% four times in five, though small ones can be far off."}, "notes": ["The gradients are for atoms at rest. Vzz is the tensor's principal value of largest size. A coupling is the size of eQVzz/h, for the isotope's tabulated quadrupole moment Q (Stone, IAEA, INDC(NDS)-0833, 2021). A site's number counts its element's sites in the structure's order.", "The remaining notes are on the crystal's structure and ground state.", "The gap in r²SCAN is typically 20 to 30% too narrow, by our tests."], "structure": {"cell": {"a": 8.488, "c": 21.63}, "sites": [["Na", "6a", 0, 0, 0.0008], ["Mg", "6a", 0, 0, 0.1436], ["Ga", "6a", 0, 0, 0.3511], ["S", "18b", 0.0447, 0.3698, 0.4148], ["O", "18b", 0.0053, 0.199, 0.6932], ["O", "18b", 0.0325, 0.1882, 0.4131], ["O", "18b", 0.1487, 0.4565, 0.4723], ["O", "18b", 0.1499, 0.4719, 0.7515]], "relaxed_in": "r²SCAN", "starting_structure": "a calculated one from the Materials Project"}, "values": {"sites": {"Na": {"Vzz_1e21_V_per_m2": -0.99, "asymmetry": 0.0, "isotope": "23Na", "quadrupole_coupling_size_MHz": 2.49, "highest_NQR_line_MHz": 1.24}, "Mg": {"Vzz_1e21_V_per_m2": 0.191, "asymmetry": 0.0, "isotope": "25Mg", "quadrupole_coupling_size_MHz": 0.917, "highest_NQR_line_MHz": 0.275}, "Ga": {"Vzz_1e21_V_per_m2": -0.067, "asymmetry": 0.0, "Vzz_axis": "along c", "isotope": "69Ga", "quadrupole_coupling_size_MHz": 0.277, "highest_NQR_line_MHz": 0.139}, "S": {"Vzz_1e21_V_per_m2": -2.29, "asymmetry": 0.56, "isotope": "33S", "quadrupole_coupling_size_MHz": 3.84, "highest_NQR_line_MHz": 2.01}, "O1": {"Vzz_1e21_V_per_m2": 13.5, "asymmetry": 0.12, "isotope": "17O", "quadrupole_coupling_size_MHz": 8.33, "highest_NQR_line_MHz": 2.49}, "O2": {"Vzz_1e21_V_per_m2": 15.1, "asymmetry": 0.33, "isotope": "17O", "quadrupole_coupling_size_MHz": 9.37, "highest_NQR_line_MHz": 2.75}, "O3": {"Vzz_1e21_V_per_m2": 16.2, "asymmetry": 0.16, "isotope": "17O", "quadrupole_coupling_size_MHz": 10.0, "highest_NQR_line_MHz": 3.0}, "O4": {"Vzz_1e21_V_per_m2": 14.0, "asymmetry": 0.12, "isotope": "17O", "quadrupole_coupling_size_MHz": 8.69, "highest_NQR_line_MHz": 2.6}}}, "ground_state": {"method": "r²SCAN", "program": "dft", "energy_above_hull_meV_per_atom": 2, "magnetic_order": "none"}, "notes_on_the_results": {"notes": ["By Löwdin's projections, Ga's p orbital along the axis of Vzz holds 0.41 electrons, and the two across it 0.41 each on average. These counts move charge from anions to cations, so they compare only between sites with like neighbours, and to about 0.03 electron. In our tests an imbalance of under 0.2 electron followed the gradient poorly."]}, "run_times": {"this_property": ["r²SCAN single point with electric field gradients (36 atoms, 108 k-points): 14 s on 16 vCPUs (Intel Xeon).", "r²SCAN single point (36 atoms, 108 k-points): 33 s on 16 vCPUs (Intel Xeon).", "Together these used 13 vCPU-minutes."]}}